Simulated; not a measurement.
{"formula": "Au2Am(SO4)4", "space_group": "C2/m", "property": "relaxed structure and formation energy", "method": {"name": "r²SCAN", "program": "dft", "known_error": "On compounds of Pa to Cm in our tests, with or without rVV10, it missed over 50 measured formation enthalpies by 0.07 to 0.08 eV per atom and 147 volumes by 2.2% on average."}, "notes": ["DFT took every step of the relaxation. No distortion of lower symmetry was looked for, except any that an order of spins or orbitals brings, so the crystal may be unstable against one.", "The values with spin–orbit coupling rest on a further run, with no atom moved and the spins started along c. All the others leave it out. With Pa to Cm we haven't tested the coupling's effect on the formation energy against measurement, and it can differ much between functionals and between programs.", "The hull is built from a list of measured and predicted phases of these elements, in the same method. Most of those were relaxed by a learned potential and then loosely by DFT, which in a few left the potential's cell as it was.", "In our tests the cohesive energies of 22 transition metals missed by 0.4 eV per atom on average, and a compound carries its elements' errors in proportion.", "In our tests the cohesive energies of Th to Cm missed by up to 1 eV per atom.", "The density takes Am's mass number as 243.", "A label such as Au1 counts that element's sites, in the structure's order.", "Our list of phases has no other structure of this formula, so none was compared.", "Nearly all the compounds of Am from which the hull is built are copies of like elements' compounds, so a missing competing phase is likelier than usual.", "A partly filled 5f shell has several states in r²SCAN, and a calculation can end in one that is up to 0.1 eV per atom above the lowest, with another gap and another ranking of the magnetic orders. In our tests against measurement, r²SCAN bound trivalent americium too weakly, by about 0.8 eV for each Am atom, and tetravalent by 0.4. So it can make americium divalent where it really isn't.", "The moments on americium are the spins alone, without the orbital moment. In trivalent americium, the usual kind, the orbital moment cancels the spin, so americium may really have no moment.", "Americium has no stable isotope, so this crystal is radioactive.", "r²SCAN can choose the wrong magnetic order, or give one to a crystal that really has none."], "caution": "Some of these results are doubtful; see the notes after them.", "structure": {"cell": {"a": 8.999, "b": 8.978, "c": 8.631, "beta": 108.68}, "sites": [["Au", "2a", 0, 0, 0], ["Au", "2b", 0, 0.5, 0], ["Am", "2c", 0, 0, 0.5], ["S", "8j", 0.1714, 0.2514, 0.2391], ["O", "8j", 0.0255, 0.3499, 0.1782], ["O", "8j", 0.1434, 0.1613, 0.3672], ["O", "8j", 0.1828, 0.1583, 0.1009], ["O", "8j", 0.1884, 0.1566, 0.7048]], "relaxed_in": "r²SCAN", "before_relaxation": {"source": "a guess, made by putting other elements into another crystal's structure, with its cell estimated from like compounds, by learned potentials and a fit to DFT's volumes", "space_group": "C2/m", "cell": {"a": 9.489, "b": 8.94, "c": 9.036, "beta": 112.18}, "sites": [["Au", "2a", 0, 0, 0], ["Au", "2b", 0, 0.5, 0], ["Am", "2c", 0, 0, 0.5], ["S", "8j", 0.1483, 0.249, 0.2412], ["O", "8j", 0.0066, 0.3475, 0.1659], ["O", "8j", 0.1137, 0.1593, 0.3557], ["O", "8j", 0.164, 0.1524, 0.1096], ["O", "8j", 0.2145, 0.1632, 0.6982]]}}, "values": {"formation_energy_eV_per_atom": -1.375, "energy_above_hull_meV_per_atom": 3, "cohesive_energy_eV_per_atom": 4.26, "band_gap_eV": 0.57, "gap_is_direct": true, "least_direct_gap_eV": 0.57, "density_g_per_cm3": 5.13, "volume_Å3_per_atom": 14.36, "magnetic_order": "ferromagnetic", "kind_of_order_is_decided_in_this_method": false, "net_moment_μB_per_formula_unit": 7.0, "formation_energy_with_spin_orbit_eV_per_atom": -1.382, "band_gap_with_spin_orbit_eV": 0.59, "dimensions_of_bonding": 3, "is_polar": false, "nearest_neighbours_Å": {"S–O": 1.46, "Au–O": 2.0, "Am–O": 2.45}, "neighbours": {"Au1": "4 O at 2.14 Å [AuO₄ square, angles 83 to 97°]", "Au2": "4 O at 2.00 Å [AuO₄ square, angles 85 to 95°]", "Am": "8 O (4 at 2.45 and 4 at 2.46 Å) [AmO₈ cube]", "S": "4 O (2 at 1.46, 1 at 1.49 and 1 at 1.53 Å)", "O1 and O3": "1 S at 1.49 to 1.53 Å and 1 Au at 2.00 to 2.14 Å (S–O–Au 117 to 122°)", "O2 and O4": "1 S at 1.46 Å and 1 Am at 2.45 to 2.46 Å"}, "lowest_mixture_of_other_formulas": [{"formula": "AuSO4", "space_group": "Pbca", "share_of_atoms": 0.522, "formation_energy_eV_per_atom": -0.924, "structure_is_from": "the Materials Project"}, {"formula": "Am(SO4)2", "space_group": "Pbca", "share_of_atoms": 0.478, "formation_energy_eV_per_atom": -1.872, "structure_is_by_analogy": true}], "energy_above_that_mixture_meV_per_atom": 3}, "notes_on_the_results": {"notes": ["Through its 4 O, each Au shares corners with 4 S. Through its 8 O, Am shares corners with 8 S. Through its 4 O, S shares corners with 2 Au and 2 Am.", "The formation energy is relative to fcc Au, distorted double hcp Am (antiferromagnetic in r²SCAN, unlike the real metal), orthorhombic S₈ and O₂ molecules.", "The magnetic order is undecided, since the lowest states are too close to rank with confidence.", "The band gap is direct, at the zone-boundary point k = (0.5, 0.5, −0.5). Both edges of the gap belong to the majority spin. r²SCAN puts the filled 5f levels of americium too high and the empty ones too low, so the real gap may be much wider than r²SCAN's, as it was by 1.5 to 2 eV in our tests of three dioxides. Here k is in the reciprocal axes of the conventional cell.", "Spin–orbit coupling changes the gap by at most a third, and on average narrows the direct gaps by under a third of the least one, so the bands are taken not to be inverted by it."]}, "run_times": {"relaxation_and_ground_state": ["r²SCAN single point, 24 runs (spin-polarised): from 26 s (23 atoms, 32 k-points) to 2.9 min (46 atoms, 72 k-points) on 16 vCPUs (Intel Xeon), summing to 27 min.", "r²SCAN relaxation, 5 runs (spin-polarised): from 66 s (23 atoms, 64 k-points, 2 steps) to 12 min (46 atoms, 64 k-points, 11 steps) on 16 vCPUs (Intel Xeon), summing to 35 min.", "r²SCAN single point with band energies, 4 runs (23 atoms, spin-polarised): from 39 s (45 k-points, bands at 18 k-points) to 95 s (144 k-points, bands at 132 k-points) on 16 vCPUs (Intel Xeon), summing to 5.1 min.", "r²SCAN+SOC single point with band energies, 2 runs (23 atoms, 45 k-points): 3.4 min (bands at 18 k-points) and 26 min (with a search for the band edges over many further k-points) on 16 vCPUs (Intel Xeon).", "Together these used 26 vCPU-hours."]}}